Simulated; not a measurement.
{"formula": "BaPdPtAl5", "space_group": "Imm2", "property": "orbital make-up of the electronic states", "method": {"name": "r²SCAN, with Löwdin's projections of the states", "program": "our DFT code", "known_error": "In our tests on 61 crystals, our DFT code and VASP agreed within 0.05 eV on a centre and 1 point on a share nine times in ten, but another choice of orbitals often changes a share by 10 to 60% of itself, and typically moves a centre by 0.1 eV, or by 0.3 for an early metal's d and 0.7 for a metal's p."}, "notes": ["Our DFT code projects the states on free atoms' orbitals, made orthogonal by Löwdin's method, and our own script averages over energy, so counts and shares are approximate.", "A shell's centre is the mean energy of the middle 80% of its filled states, over all its element's atoms, and its marks are the means around their 10% and 90% points. Its count includes its share of the bonds, so a formally empty shell has one too.", "Energies are from the Fermi level, and states are counted down to −12 eV, or −17 for Ba 5p and Al 3p. A shell may have gaps between its marks, so its centre is a mean and needn't be a level. Weight in a distant band can pull a mark far out, and the centre too.", "Densities of states are of both spins, and are converged to about 5%, except beside narrow peaks and in dips. Those at the Fermi level are averaged over about 0.1 eV, so beside a steep edge they take in its tail.", "The rest of the states lies in shells that aren't named, such as most elements' outer s, or in no orbital, as between the atoms. Most metals' empty p shells aren't projected on, so their neighbours' counts and shares take in part of that weight.", "The empty d shell of Ba is projected on for the shares, and not for the counts.", "The d shell of Ba is wide enough to take in part of the neighbours' states, so its weight at the Fermi level can be too high.", "These states are calculated without spin–orbit coupling, which would split Ba 5p and Pt 5d."], "structure": {"cell": {"a": 4.213, "b": 7.317, "c": 10.336}, "sites": [["Ba", "2a", 0, 0, 0], ["Pd", "2b", 0, 0.5, 0.2308], ["Pt", "2b", 0, 0.5, 0.7705], ["Al", "2b", 0, 0.5, 0.0017], ["Al", "4d", 0, 0.1871, 0.3363], ["Al", "4d", 0, 0.1886, 0.6614]], "relaxed_in": "r²SCAN", "starting_structure": "a calculated one from the Open Quantum Materials Database"}, "values": {"filled_shells": {"Ba 5p": {"electrons_per_atom": 5.9, "centre_eV": -13.25, "lower_mark_eV": -13.4, "upper_mark_eV": -11.8}, "Pd 4d": {"electrons_per_atom": 9.3, "centre_eV": -4.23, "lower_mark_eV": -5.4, "upper_mark_eV": -2.6}, "Pt 5d": {"electrons_per_atom": 9.1, "centre_eV": -4.38, "lower_mark_eV": -5.8, "upper_mark_eV": -2.4}, "Al 3p": {"electrons_per_atom": 2.2, "centre_eV": -3.24, "lower_mark_eV": -7.5, "upper_mark_eV": -0.6}}, "states_at_the_fermi_level_per_eV_per_atom": 0.28, "mean_states_per_eV_per_atom_in_ranges_from_the_fermi_level": {"−1.5 to 0 eV": 0.47, "−0.3 to 0 eV": 0.33, "0 to 0.3 eV": 0.26, "0 to 1.5 eV": 0.25}, "shares_at_the_fermi_level_percent": {"Al 3p": 57, "Ba 5d": 13, "Pt 5d": 7, "Pd 4d": 5, "the rest": 17}, "states_at_the_fermi_level_per_eV_per_atom_of_its_element": {"Ba 5d": 0.3, "Pd 4d": 0.12, "Pt 5d": 0.16, "Al 3p": 0.26}}, "ground_state": {"method": "r²SCAN", "program": "our DFT code", "energy_above_hull_meV_per_atom": 1, "magnetic_order": "none"}, "notes_on_the_results": {"notes": ["Within 1.5 eV of the Fermi level the density of states, per eV and atom and averaged over about 0.1 eV, is highest (0.61) at −0.95 eV. It stays above half of that from −2.23 to −0.03 eV, which reaches beyond those 1.5 eV. Within 1.5 eV of the Fermi level it is lowest (0.21) at +1.20 eV."]}, "run_times": {"this_property": ["Our DFT code, r²SCAN single point with density of states, 2 runs (8 atoms, 10×10×10 k-mesh, 18×18×18 k-mesh for the density of states): 62 to 72 s each on 16 vCPUs (AMD EPYC).", "Of these, the runs added for the analysis of the shells (methods run: r²SCAN) used 19 vCPU-minutes.", "Of these, the runs added for the analysis of the Fermi level (methods run: r²SCAN) used 17 vCPU-minutes.", "A calculation may also rest on runs that weren't added for it."]}}